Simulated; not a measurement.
{"formula": "RaMn(PO4)F2", "space_group": "P2_1/c", "property": "Bader charges", "method": {"name": "r²SCAN+U (U = 1.7 eV on Mn), with Bader's analysis of the density", "program": "our DFT code", "known_error": "In our tests on over 100 crystals, our DFT code's and VASP's mean charges of an element differed by 0.01 e in the median, and by about 0.3 e at most, in perchlorates, where our DFT code's match a calculation with all the electrons."}, "notes": ["Sites are numbered by element in the order of the structure's list, and are given only where an element's atoms differ by 0.05 e or more.", "A Bader charge is not an oxidation state: in a salt it's usually smaller, and in an alloy it also counts how the atoms share the space.", "Our own script averages the atoms' charges, and gives any maximum of the density on a bond between two like atoms of a non-metal or metalloid to those atoms.", "The values leave out spin–orbit coupling.", "The remaining notes are on the crystal's structure and ground state.", "Nearly all the compounds of Ra from which the hull is built are copies of like elements' compounds, so a missing competing phase is likelier than usual.", "In our tests on oxides, the gap in r²SCAN with a U missed measured ones by 0.5 eV on average, and was about as often too wide as too narrow.", "r²SCAN+U can choose the wrong magnetic order, or give one to a crystal that really has none."], "values": {"mean_charges_e": {"Ra": 1.76, "Mn": 1.99, "P": 3.87, "O": -1.51, "F": -0.79}, "charges_of_unlike_sites_e": {"O1": -1.48, "O2": -1.57, "O3": -1.51, "O4": -1.49, "F1": -0.81, "F2": -0.76}, "mean_basin_volumes_Å3": {"Ra": 27.1, "Mn": 7.7, "P": 2.8, "O": 14.8, "F": 13.2}}, "structure": {"cell": {"a": 5.2, "b": 13.103, "c": 8.062, "beta": 116.41}, "sites": [["Ra", "4e", 0.1451, 0.2021, 0.6873], ["Mn", "2a", 0, 0, 0], ["Mn", "2d", 0.5, 0, 0.5], ["P", "4e", 0.3704, 0.6064, 0.3028], ["O", "4e", 0.2108, 0.5916, 0.4237], ["O", "4e", 0.2838, 0.7099, 0.2089], ["O", "4e", 0.3011, 0.1082, 0.0628], ["O", "4e", 0.3049, 0.5194, 0.1597], ["F", "4e", 0.1791, 0.5629, 0.7633], ["F", "4e", 0.338, 0.1298, 0.4433]], "relaxed_in": "r²SCAN+U (U = 1.7 eV on Mn)", "starting_structure": "a guess, made by putting other elements into another crystal's structure, with its cell estimated from like compounds, by learned potentials and a fit to DFT's volumes"}, "ground_state": {"method": "r²SCAN+U", "program": "our DFT code", "energy_above_hull_meV_per_atom": 0, "magnetic_order": "antiferromagnetic"}, "run_times": {"this_property": ["Our DFT code, r²SCAN+U single point with Bader charges (72 atoms, 54 k-points, spin-polarised): 17 min on 16 vCPUs (Intel Xeon)."]}}